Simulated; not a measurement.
{"formula": "Au4Ga4Sn3", "space_group": "Immm", "property": "optical response and colour of a metal", "method": {"name": "r²SCAN", "program": "dft", "known_error": "In our tests on 21 metals, its reflectance near 633 nm missed the measured one by 4 percentage points in the median, but by 19 to 28 in copper, TiN and AuAl₂, and in an earlier test by 38 in VN."}, "notes": ["The spectrum is that of independent particles, without local fields or spin–orbit coupling. The free electrons' damping isn't calculated, but taken as 0.1 eV. The transitions between bands are smeared by 0.1 eV, and their lifetimes, which would smooth peaks and dips, are left out.", "A reflectance is a flat surface's at normal incidence, and the colour is that of its mirror reflection in daylight. They and ε are means over polarisations. The film is free-standing and has that mean ε, and the sunlight is AM1.5G. The sphere is far smaller than the wavelength, and a value for a range is a mean over photon energy.", "r²SCAN puts the filled d bands of Au too high, so any transitions from them begin too low, in a true metal by some tenths of an eV.", "The lowest plasmon is taken as the first energy at which ε₁ rises through zero with an ε₂ under 2, or under 5 if that zero is sharp. The strongest peak of energy loss can lie far higher. Over 8 eV ε₁ often grazes zero, so the plasmon can be many eV wide, and another zero could have counted. Its energy hasn't been tested against measurement.", "The remaining notes are on the crystal's structure and ground state.", "r²SCAN puts grey tin, the reference for Sn, about 0.1 eV per atom too far below white tin, the metal (against the real difference in Mehl et al., arXiv:2010.07168). So a metal's formation energy can be about 0.1 eV too high for each Sn atom, as our fit to measured intermetallics also finds, with a wide scatter. That changes its energy above the hull only where elemental Sn is a competing phase."], "structure": {"cell": {"a": 3.86, "b": 8.04, "c": 14.372}, "sites": [["Au", "4g", 0, 0.2245, 0], ["Au", "4i", 0, 0, 0.2793], ["Ga", "8l", 0, 0.2909, 0.1767], ["Sn", "2c", 0.5, 0.5, 0], ["Sn", "4j", 0.5, 0, 0.1059]], "relaxed_in": "r²SCAN", "starting_structure": "a calculated one from the Alexandria database"}, "values": {"unscreened_plasma_energy_of_free_electrons_eV": 6.53, "least_unscreened_plasma_energy_over_polarisations_eV": 5.42, "polarisation_of_plasmon_and_onset": "along a", "lowest_plasmon_eV": 13.17, "interband_onset_eV": null, "reflectance_percent": {"450 nm": 80, "550 nm": 79, "633 nm": 80, "650 nm": 80}, "permittivity_at_633_nm": {"ε1": -30, "ε2": 27}, "interband_ε2": {"0.5 eV": 132, "0.75 eV": 81, "1 eV": 70, "1.25 eV": 60, "1.5 eV": 51, "2 eV": 26, "3 eV": 9.4, "5 eV": 4.0}, "plasmonic_quality_−ε1/ε2_at_633_nm": 1.1, "colour_CIELAB": {"L*": 91, "a*": 1, "b*": 0, "C*": 1}, "sunlight_absorbed_by_an_opaque_piece_percent": 20, "daylight_through_a_10_nm_film_percent": 13, "width_of_hyperbolic_range_eV": 0.0, "absorption_of_a_small_sphere_in_water_um2_per_um3": {"400 to 700 nm": 7.3, "700 to 1350 nm": 1.9}, "mean_interband_ε2_from_800_to_2500_nm": 73}, "ground_state": {"method": "r²SCAN", "program": "dft", "energy_above_hull_meV_per_atom": 101, "magnetic_order": "none"}, "notes_on_the_results": {"notes": ["The free electrons' plasma energy is 6.53 eV (7.6 along a, 5.4 along b and 6.4 along c). The plasmon is given for light polarised along a, where the crystal conducts best. With the transitions between bands, the lowest plasmon lies at 13.17 eV, where that polarisation's ε₁ rises through zero and ε₂, with the free electrons' part, is 0.89.", "For light polarised along a, the ε₂ of the transitions between bands is already over 1 at 0.3 eV, the lowest energy that is looked at, so no onset is given. A clear window, in which it stays under 1 just above the plasmon, is looked for only where the plasmon lies under 5 eV.", "At 633 nm, depending on the polarisation, it reflects 81% along a, 77% along b and 82% along c, a contrast of 5 points.", "The absorption of a small sphere of it in water has no strong, clear peak between 0.5 and 5 eV, but rises to 134 μm² per μm³ by 5 eV. The sphere's plasmon needs ε₁ near −3.5 and a small ε₂."]}, "run_times": {"this_property": ["r²SCAN single point with independent-particle optics (11 atoms, 288 k-points, 144-point k-mesh for the optics, 153 bands, k·p interpolation between the k-points): 82 s on 4 vCPUs (AMD EPYC)."]}}